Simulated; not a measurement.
{"formula": "CaYPt2", "space_group": "Amm2", "property": "plasma frequency and Fermi velocity", "method": {"name": "r²SCAN", "program": "The DFT code and BoltzTraP2 26.3.1", "known_error": "In our tests on 28 metals, its plasma frequencies missed the measured ones by 13% in the median and were mostly too high, most of all in the magnets Fe and FeSn, at 1.7 and 2.6 times the measured."}, "notes": ["BoltzTraP2 interpolated the bands from 396 irreducible k-points. The sums over the Fermi surface are at 300 K, without spin–orbit coupling. The plasma frequency is Drude's, unscreened. All electrons are taken to have one mean free path λ, which isn't calculated. Correlations that make electrons heavier are left out."], "caution": "The crystal's structure or ground state is in some doubt; see the notes after the results.", "structure": {"cell": {"a": 4.361, "b": 3.857, "c": 10.636}, "sites": [["Ca", "2a", 0, 0, 0], ["Y", "2b", 0.5, 0, 0.2817], ["Pt", "2a", 0, 0, 0.7249], ["Pt", "2b", 0.5, 0, 0.5605]], "relaxed_in": "r²SCAN", "starting_structure": "a calculated one from the Alexandria database"}, "values": {"plasma_frequency_eV": 4.26, "rms_fermi_velocity_1e5_m_per_s": 6.05, "resistivity_times_mean_free_path_1e-16_ohm_m2": 17.5, "lowest_plasma_frequency_eV": 3.36, "highest_plasma_frequency_eV": 5.07, "resistivity_times_mean_free_path_along_best_axis_1e-16_ohm_m2": 13.0, "resistivity_times_mean_free_path_along_worst_axis_1e-16_ohm_m2": 27.6}, "ground_state": {"method": "r²SCAN", "program": "dft", "energy_above_hull_meV_per_atom": 20, "magnetic_order": "none"}, "notes_on_the_results": {"notes": ["The plasma frequency is 5.07 eV along a, 4.18 along b and 3.36 along c, with a root mean square of 4.26. On their own k-mesh, these sums have 0.43 states per eV and atom at the Fermi level.", "The resistivity times λ is 13.0 × 10⁻¹⁶ Ω m² along a, 17.1 along b and 27.6 along c, with a harmonic mean of 17.5.", "The remaining notes are on the crystal's structure and ground state.", "The crystal lies 20 meV per atom above another structure of this formula, one built by analogy with a form of LuYPt₂, in space group Pmn2_1."]}, "run_times": {"this_property": ["r²SCAN single point with band energies, 3 runs (4 atoms, 480 k-points): from 27 s (bands at 150 k-points) to 57 s (bands at 320 k-points) on 4 vCPUs (Intel Xeon), summing to 1.9 min.", "BoltzTraP2, band interpolation and Boltzmann transport, 2 runs (4 atoms, 2 bands): 6 s (396 irreducible k-points) and 7 s (150 irreducible k-points) on 4 vCPUs (AMD EPYC).", "Together these used 8.5 vCPU-minutes."]}}